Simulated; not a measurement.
{"formula": "Sr3Se2S", "space_group": "Immm", "property": "Seebeck coefficient against doping and temperature", "of": {"carriers": "electrons"}, "method": {"name": "Boltzmann equation at a constant relaxation time, on r²SCAN's bands with spin–orbit coupling and without rVV10", "program": "The DFT code and BoltzTraP2 26.3.1", "known_error": "In our only tests with gaps over 1 eV in r²SCAN, on three oxides and TiCoSb, whose gaps reach 2.2 eV, it fell short of all 14 measured coefficients, typically by a third."}, "notes": ["BoltzTraP2 interpolated the bands from 309 k-points that symmetry leaves distinct, and misses further points near the edges by about 1 meV.", "Each mass is that of one parabolic band with as many electrons and the same conductivity or Seebeck coefficient.", "The values without an axis are for grains of all orientations side by side.", "While one sign of carrier conducts, the coefficient depends on how the relaxation time changes with energy, and not on its length. The second set of values has scattering in proportion to the density of states, which in doped crystals missed measurements by more, nearly always falling short, and sometimes had the wrong sign.", "The highest power factor is sought among the dopings of 10¹⁷ to 10²¹ per cm³ that give the coefficient the carriers' own sign, and leave the Fermi level within 0.5 eV of the gap.", "Doping only moves the Fermi level in the static crystal's bands, which is crude at 10²¹ per cm³. Phonon drag and polarons are left out, and whether the crystal can be so doped or so heated isn't calculated.", "The remaining notes are on the crystal's structure and ground state.", "The gap in r²SCAN+rVV10 is typically 20 to 30% too narrow, by our tests."], "values": {"net_doping_per_cm3": [1e+18, 1e+19, 1e+20, 1e+21], "seebeck_coefficient_microvolt_per_K": {"300 K": [-493, -298, -123, -30], "600 K": [-582, -385, -196, -60], "900 K": [-635, -437, -244, -87]}, "seebeck_coefficient_with_scattering_by_density_of_states_microvolt_per_K": {"300 K": [-441, -249, -89, -17], "600 K": [-534, -338, -154, -37], "900 K": [-587, -390, -199, -56]}, "seebeck_coefficient_by_axis_microvolt_per_K": {"a": {"300 K": [-495, -299, -124, -31], "600 K": [-585, -387, -198, -60], "900 K": [-637, -439, -246, -86]}, "b": {"300 K": [-490, -294, -122, -30], "600 K": [-582, -385, -196, -60], "900 K": [-636, -438, -245, -87]}, "c": {"300 K": [-495, -299, -123, -29], "600 K": [-580, -383, -192, -59], "900 K": [-631, -433, -239, -88]}}, "conductivity_over_relaxation_time_1e18_per_ohm_m_s": {"300 K": [0.069, 0.69, 6.8, 60], "600 K": [0.067, 0.67, 6.7, 60], "900 K": [0.065, 0.65, 6.5, 60]}, "conductivity_over_relaxation_time_by_axis_1e18_per_ohm_m_s": {"a": {"300 K": [0.068, 0.68, 6.8, 63], "600 K": [0.067, 0.67, 6.7, 63], "900 K": [0.066, 0.66, 6.6, 62]}, "b": {"300 K": [0.073, 0.72, 7.0, 64], "600 K": [0.07, 0.69, 6.8, 63], "900 K": [0.068, 0.68, 6.7, 63]}, "c": {"300 K": [0.067, 0.67, 6.7, 52], "600 K": [0.065, 0.65, 6.4, 53], "900 K": [0.063, 0.62, 6.1, 54]}}, "fermi_level_above_the_conduction_band_bottom_eV": {"300 K": [-0.08, -0.02, 0.07, 0.35], "600 K": [-0.22, -0.1, 0.04, 0.34], "900 K": [-0.38, -0.2, 0.0, 0.33]}, "conductivity_mass_in_electron_masses": {"300 K": [0.41, 0.41, 0.41, 0.47], "600 K": [0.42, 0.42, 0.42, 0.47], "900 K": [0.43, 0.43, 0.44, 0.47]}, "seebeck_mass_in_electron_masses": {"300 K": [1.0, 1.0, 1.0, 1.0], "600 K": [1.0, 1.0, 1.0, 1.0], "900 K": [1.0, 1.0, 1.0, 1.0]}, "highest_power_factor_over_relaxation_time_1e10_W_per_m_K2_s": {"300 K": 10, "600 K": 28, "900 K": 49}, "doping_at_that_power_factor_per_cm3": {"300 K": 9e+19, "600 K": 2e+20, "900 K": 4e+20}, "seebeck_coefficient_at_that_power_factor_microvolt_per_K": {"300 K": -130, "600 K": -140, "900 K": -140}, "gap_of_these_bands_eV": 2.58}, "structure": {"cell": {"a": 4.357, "b": 6.173, "c": 13.086}, "sites": [["Sr", "2a", 0, 0, 0], ["Sr", "4i", 0, 0, 0.3389], ["Se", "4j", 0.5, 0, 0.1677], ["S", "2d", 0.5, 0, 0.5]], "relaxed_in": "r²SCAN+rVV10", "starting_structure": "a calculated one from the Alexandria database"}, "ground_state": {"method": "r²SCAN+rVV10", "program": "dft", "energy_above_hull_meV_per_atom": 7, "magnetic_order": "none"}, "notes_on_the_results": {"notes": ["The bands have a gap of 2.58 eV, against a gap of 2.67 eV without spin–orbit coupling.", "Within 0.3 eV of their bottom, the conduction bands have minima at the zone-boundary point k = (0.5, 0, 0.5) (2 valleys) and at the zone-boundary point k = (0, 0, 1) (one valley, 0.01 eV higher). Here k is in the reciprocal axes of the conventional cell. Valleys with a barrier of under 15 meV between them count as one."]}, "run_times": {"this_property": ["r²SCAN single point, 2 runs (6 atoms): 6 s (48 k-points) and 11 s (240 k-points) on 4 vCPUs (AMD EPYC).", "r²SCAN single point with band energies, 3 runs (6 atoms, 48 k-points): from 7 s (bands at 11 k-points) to 13 s (bands at 78 k-points) on 4 vCPUs (AMD EPYC), summing to 29 s.", "r²SCAN+SOC single point with band energies, 3 runs (6 atoms, 48 k-points): from 14 s (bands at 48 k-points) to 40 s (bands at 155 k-points) on 16 vCPUs (Intel Xeon), summing to 83 s.", "BoltzTraP2, band interpolation and Boltzmann transport (6 atoms, 9 bands, 309 irreducible k-points): 7 s on 4 vCPUs (AMD EPYC).", "BoltzTraP2, band interpolation and search for valleys (6 atoms, 9 bands, 309 irreducible k-points): 3 s on 4 vCPUs (AMD EPYC).", "Together these used 26 vCPU-minutes."]}}